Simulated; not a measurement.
{"subject": "A step of wet etching: the Si–O bond of Si(CH₃)F₂–OSiH₃, attacked in water by HF₂⁻, with 3 further water molecules", "context": "The cluster is a free molecule that stands for one site of a low-k organosilicate, with no lattice to hold it. The etchant is met in buffered and dilute HF. Clusters and etchants are crossed systematically, so this needn't be a workable etch, and one step's rate isn't a film's etch rate.", "cluster_smiles": "C[Si:1](F)(F)[O:2][SiH3]", "etchant_smiles": "[F-:3].F", "numbered_atoms": "1 is the centre, 2 leaves it, and 3 or an atom like it attacks. Protons on N, O, S and halogens are free to move, so the names are of the starting forms.", "total_charge": -1, "method": {"search": "A learned potential (OrbMol-v2), with a correction for the solvent that we fitted to DFT, searched at random for the complexes, intermediates and saddles, with protons passing directly or by way of the other molecules. It kept only paths on which the named etchant breaks the named bond, though a water may bind the centre too, and which leave the cluster's other bonds whole. So an attack by another of the molecules, on another bond or on a capping group may be faster. Most of that search ran on a quicker network that we taught to copy the potential, which then refined the lowest. All structures are closed shells, so no path by way of radicals, or of the solid's own electrons and holes, was searched.", "structures_and_vibrations": "B3LYP-D4 in PySCF, in a C-PCM continuum of water with SMD's radii (but at least 2 Å for metals), then converged the lowest candidates, followed each saddle downhill to both its ends by relaxations in short steps, and gave the vibrations, by differences of its forces. Its basis is def2-SVP on H to F, and def2-TZVP on heavier atoms without the main groups' f functions, with diffuse functions on N, chalcogens and halogens. Every structure, vibration and energy here is from DFT or beyond. ", "energies": "Final energies are single points by PySCF, in the def2-TZVPD basis with density fitting, in SMD's continuum of water at 25 °C, with SMD18's radii for Br and I and at least 2 Å for each metal. Elements past Kr have def2's scalar-relativistic core potentials, and there is no other relativity, no spin–orbit coupling and no counterpoise correction. The second continuum is C-PCM, with 1.2 times the van der Waals radii (1.32 Å for H, and at least 2.4 Å for metals) and no surface tensions. The values in a vacuum are on the same structures. There most ions with two or more negative charges don't bind their last electrons, which only the basis holds in. CCSD(T) is a composite estimate of its basis limit in a vacuum, with ωB97M-V's solvation energy added: Hartree–Fock in quadruple zeta, MP2's correlation extrapolated from triple and quadruple zeta (both by PySCF), and Psi4's DLPNO-CCSD(T) less its local MP2 in triple zeta, with its normal cut-offs, but for a tight one on pairs and looser ones on triples. The bases are jun-cc-pV(n+d)Z for H, B to F and Al to Cl, cc-pwCVnZ for the d block, and aug-cc-pwCVnZ less its highest diffuse shell for the heavier p block, with core potentials from Cu on. The d block's outer cores and the heavier p block's d shells are correlated, and other cores are frozen. On 14 small reactions of ours, the local approximation was 0.014 eV (0.6% of their mean size) from canonical CCSD(T) on average, and at most 0.04 eV (3%), and bound every complex a little too weakly.", "charges_and_bond_orders": "Charges, Wiberg's bond orders (both in intrinsic atomic orbitals) and frontier levels are ωB97M-V's in SMD. Atoms are numbered by their lines in that point's own structure, and angles are in degrees.", "free_energies": "A free energy adds to each method's energy the zero-point and thermal terms of a rigid rotor and harmonic oscillator, with Grimme's free-rotor entropy for soft modes, at 1 mol/L. Each state is the lowest arrangement that was found for it, with no symmetry number or entropy of conformers, so values are for one bond. Changes of conformer and of hydrogen bonds, the moves of protons away from an intermediate's centre or within the reactants' and products' complexes, and a metal's uptake of water are all taken to be fast.", "barriers_and_rates": "The barrier is the largest rise in free energy along the path, from the separate reactants, their complex, or any intermediate that is reached before that rise's top. B3LYP-D4, with estimated thermal terms, judges which minima off the path are so reached. But where such a minimum seemed deep enough to raise the barrier, and its way in lay within about 30 kJ/mol of that top, ωB97M-V at 25 °C settles it for all methods. Every method's barrier is along the path that is lowest by ωB97M-V, which needn't be its own lowest. Rates are Eyring's, with no tunnelling or recrossing. The continuum is that of pure water at 25 °C at every temperature, which is a rough stand-in for a hot or concentrated bath, and its own entropy is counted in the energy. Bringing molecules together costs a gas's entropy here, so a barrier from the separate reactants probably grows too fast with temperature, by roughly 15 kJ/mol in 100 K, and these rates give no reliable activation energy."}, "known_errors": "These calculations missed their check against measurements, in every method. On 31 measured rates of molecules in water, ωB97M-V's barriers are 13 kJ/mol (17%) off on average, which is over a hundredfold in rate. It orders 49 of 53 clearly different pairs of molecules' rates rightly, but its differences are about as far off as the measured ones are large. Against 19 etch rates of Si, Ge and their compounds, each taken as one site's barrier, it's 27 kJ/mol (30%) off, and orders only 16 of 21 clear pairs rightly, so it doesn't predict selectivities. Its 22 activation energies are 30 kJ/mol (51%) too low on average. No molecule tested an oxidation, fluoride's attack on Si, or any bond of Si or Ge but Si–O, and nothing tested HfO₂, ZrO₂, a low-k film or any III–V compound but AlN. For Si–O bonds, ωB97M-V's barriers are 13 kJ/mol (19%) too high on average for four methylsiloxanes with H₃O⁺ and OH⁻, but 30 (30%) too low against six etch rates of silica. In our own tests, three new searches in place of the one, with an earlier and less thorough way of following them up, moved 102 barriers by 4 kJ/mol (6%) on average, 13 of them by over 10, and by at most 26. Converging and vibrating the structures again in a triple-zeta basis on every atom moved 21 smaller cases' barriers by 1.2 kJ/mol (1.4%) on average, and by at most 4. The forces leave out the grid's response. Adding it, on a finer grid, moved 34 structures' free energies by 0.3 kJ/mol on average (0.4% of a typical barrier), and by at most 3.", "separate_reactants": {"about": "The zero of every level is the cluster alone at 1 mol/L, and the etchant together with its waters at 1 mol/L, each in the continuum. The etchant's waters are arranged as in a further search, for forms with fewer hydrogen bonds, whose softer vibrations lower the free energy. ", "cluster": {"centre": "Si2", "centre's_charge": 1.97, "centre's_neighbours": [{"atoms": "Si2–O5", "group": "O(Si), which leaves", "length_ang": 1.605, "bond_order": 0.78, "charge": -1.02, "hydrogen_bonds_accepted": 0}, {"atoms": "Si2–C1", "group": "CH₃", "length_ang": 1.823, "bond_order": 0.83, "charge": -0.95, "angle_from_the_leaving_atom": 114}, {"atoms": "Si2–F3", "group": "F", "length_ang": 1.613, "bond_order": 0.63, "charge": -0.58, "hydrogen_bonds_accepted": 0, "angle_from_the_leaving_atom": 108}, {"atoms": "Si2–F4", "group": "F", "length_ang": 1.613, "bond_order": 0.63, "charge": -0.58, "hydrogen_bonds_accepted": 0, "angle_from_the_leaving_atom": 108}], "highest_filled_eV": -11.465, "lowest_empty_eV": 0.799}, "etchant_with_its_waters": {"molecules": "HF₂⁻ + 3 H₂O", "highest_filled_eV": -11.33, "imaginary_modes_counted_as_real_per_cm": ["52i"]}}, "mechanism": "associative: the centre takes a new group, and the bond breaks afterwards", "lowest_path_found": [{"point": "the reactants' complex", "molecules": "Si₂CH₆OF₂ + HF₂⁻ + 3 H₂O", "free_energy_at_25_C_kJ_per_mol": {"ωB97M-V": 37.5, "PBE0-D3(BJ)": 39.2, "r²SCAN-D4": 31.4, "LC-ωPBE-D3(BJ)": 42.7, "CCSD(T)": 43.1, "ωB97M-V in C-PCM": 39.7}, "energy_without_thermal_terms_by_ωB97M-V_kJ_per_mol": -30.1, "centre": "Si2", "centre's_charge": 1.96, "centre's_neighbours": [{"atoms": "Si2–O5", "group": "O(Si), which leaves", "length_ang": 1.605, "bond_order": 0.78, "charge": -1.01, "hydrogen_bonds_accepted": 0}, {"atoms": "Si2–C1", "group": "CH₃", "length_ang": 1.825, "bond_order": 0.83, "charge": -0.95, "angle_from_the_leaving_atom": 117}, {"atoms": "Si2–F3", "group": "F", "length_ang": 1.61, "bond_order": 0.63, "charge": -0.58, "hydrogen_bonds_accepted": 0, "angle_from_the_leaving_atom": 109}, {"atoms": "Si2–F4", "group": "F", "length_ang": 1.616, "bond_order": 0.62, "charge": -0.59, "hydrogen_bonds_accepted": 0, "angle_from_the_leaving_atom": 105}]}, {"point": "saddle 1", "what": "Between the two ends of its descents, Si2–F7 forms.", "unstable_mode_per_cm": "128i", "that_mode_mostly_changes": ["Si2–F7"], "free_energy_at_25_C_kJ_per_mol": {"ωB97M-V": 47.1, "PBE0-D3(BJ)": 54.6, "r²SCAN-D4": 46.0, "LC-ωPBE-D3(BJ)": 55.8, "CCSD(T)": 54.4, "ωB97M-V in C-PCM": 45.6}, "energy_without_thermal_terms_by_ωB97M-V_kJ_per_mol": -26.9, "centre": "Si2", "centre's_charge": 1.91, "centre's_neighbours": [{"atoms": "Si2–O5", "group": "O(Si), which leaves", "length_ang": 1.637, "bond_order": 0.73, "charge": -1.0, "hydrogen_bonds_accepted": 1}, {"atoms": "Si2–C1", "group": "CH₃", "length_ang": 1.841, "bond_order": 0.82, "charge": -0.93, "angle_from_the_leaving_atom": 121}, {"atoms": "Si2–F3", "group": "F", "length_ang": 1.618, "bond_order": 0.63, "charge": -0.58, "hydrogen_bonds_accepted": 0, "angle_from_the_leaving_atom": 113}, {"atoms": "Si2–F4", "group": "F", "length_ang": 1.649, "bond_order": 0.57, "charge": -0.62, "hydrogen_bonds_accepted": 0, "angle_from_the_leaving_atom": 98}, {"atoms": "Si2–F7", "group": "F", "length_ang": 2.265, "bond_order": 0.17, "charge": -0.6, "hydrogen_bonds_accepted": 2, "angle_from_the_leaving_atom": 81}]}, {"point": "intermediate 1", "what": "an adduct", "molecules": "Si₂CH₆OF₃⁻ + HF + 3 H₂O", "free_energy_at_25_C_kJ_per_mol": {"ωB97M-V": 31.2, "PBE0-D3(BJ)": 36.0, "r²SCAN-D4": 25.4, "LC-ωPBE-D3(BJ)": 39.2, "CCSD(T)": 37.8, "ωB97M-V in C-PCM": 31.5}, "energy_without_thermal_terms_by_ωB97M-V_kJ_per_mol": -49.8, "centre": "Si2", "centre's_charge": 1.9, "centre's_neighbours": [{"atoms": "Si2–O5", "group": "O(Si), which leaves", "length_ang": 1.684, "bond_order": 0.66, "charge": -1.0, "hydrogen_bonds_accepted": 1}, {"atoms": "Si2–C1", "group": "CH₃", "length_ang": 1.862, "bond_order": 0.79, "charge": -0.93, "angle_from_the_leaving_atom": 122}, {"atoms": "Si2–F3", "group": "F", "length_ang": 1.648, "bond_order": 0.6, "charge": -0.6, "hydrogen_bonds_accepted": 0, "angle_from_the_leaving_atom": 117}, {"atoms": "Si2–F4", "group": "F", "length_ang": 1.775, "bond_order": 0.43, "charge": -0.61, "hydrogen_bonds_accepted": 2, "angle_from_the_leaving_atom": 88}, {"atoms": "Si2–F8", "group": "F", "length_ang": 1.726, "bond_order": 0.49, "charge": -0.65, "hydrogen_bonds_accepted": 0, "angle_from_the_leaving_atom": 90}]}, {"point": "saddle 2", "what": "Between the two ends of its descents, H18 moves from F8 to O5.", "unstable_mode_per_cm": "28i", "that_mode_mostly_changes": ["O5–H18", "F8–H18"], "free_energy_at_25_C_kJ_per_mol": {"ωB97M-V": 48.3, "PBE0-D3(BJ)": 52.8, "r²SCAN-D4": 41.8, "LC-ωPBE-D3(BJ)": 56.2, "CCSD(T)": 55.2, "ωB97M-V in C-PCM": 48.1}, "energy_without_thermal_terms_by_ωB97M-V_kJ_per_mol": -24.8, "centre": "Si2", "centre's_charge": 1.93, "centre's_neighbours": [{"atoms": "Si2–O5", "group": "OH(Si), which leaves", "length_ang": 1.877, "bond_order": 0.42, "charge": -0.92, "hydrogen_bonds_accepted": 0}, {"atoms": "Si2–C1", "group": "CH₃", "length_ang": 1.854, "bond_order": 0.79, "charge": -0.94, "angle_from_the_leaving_atom": 92}, {"atoms": "Si2–F3", "group": "F", "length_ang": 1.644, "bond_order": 0.59, "charge": -0.59, "hydrogen_bonds_accepted": 0, "angle_from_the_leaving_atom": 86}, {"atoms": "Si2–F4", "group": "F", "length_ang": 1.649, "bond_order": 0.59, "charge": -0.59, "hydrogen_bonds_accepted": 0, "angle_from_the_leaving_atom": 85}, {"atoms": "Si2–F7", "group": "F", "length_ang": 1.693, "bond_order": 0.53, "charge": -0.64, "hydrogen_bonds_accepted": 0, "angle_from_the_leaving_atom": 171}], "other_changing_bonds": [{"atoms": "O5–H18", "length_ang": 1.199, "bond_order": 0.42}, {"atoms": "F8–H18", "length_ang": 1.149, "bond_order": 0.4}]}, {"point": "intermediate 2", "what": "an adduct", "molecules": "Si₂CH₇OF₃ + F⁻ + 3 H₂O", "free_energy_at_25_C_kJ_per_mol": {"ωB97M-V": 44.5, "PBE0-D3(BJ)": 48.5, "r²SCAN-D4": 37.5, "LC-ωPBE-D3(BJ)": 52.0, "CCSD(T)": 51.8, "ωB97M-V in C-PCM": 45.1}, "energy_without_thermal_terms_by_ωB97M-V_kJ_per_mol": -25.2, "centre": "Si2", "centre's_charge": 1.93, "centre's_neighbours": [{"atoms": "Si2–O5", "group": "OH(Si), which leaves", "length_ang": 1.895, "bond_order": 0.41, "charge": -0.91, "hydrogen_bonds_accepted": 0}, {"atoms": "Si2–C1", "group": "CH₃", "length_ang": 1.852, "bond_order": 0.8, "charge": -0.94, "angle_from_the_leaving_atom": 91}, {"atoms": "Si2–F3", "group": "F", "length_ang": 1.642, "bond_order": 0.59, "charge": -0.59, "hydrogen_bonds_accepted": 0, "angle_from_the_leaving_atom": 86}, {"atoms": "Si2–F4", "group": "F", "length_ang": 1.646, "bond_order": 0.59, "charge": -0.58, "hydrogen_bonds_accepted": 0, "angle_from_the_leaving_atom": 85}, {"atoms": "Si2–F7", "group": "F", "length_ang": 1.689, "bond_order": 0.54, "charge": -0.64, "hydrogen_bonds_accepted": 0, "angle_from_the_leaving_atom": 171}]}, {"point": "saddle 3", "what": "Between the two ends of its descents, Si2–O5 breaks.", "unstable_mode_per_cm": "31, which isn't imaginary", "that_mode_mostly_changes": ["Si2–O5"], "free_energy_at_25_C_kJ_per_mol": {"ωB97M-V": 58.9, "PBE0-D3(BJ)": 63.9, "r²SCAN-D4": 52.5, "LC-ωPBE-D3(BJ)": 70.1, "CCSD(T)": 66.0, "ωB97M-V in C-PCM": 61.7}, "energy_without_thermal_terms_by_ωB97M-V_kJ_per_mol": -16.9, "centre": "Si2", "centre's_charge": 1.98, "centre's_neighbours": [{"atoms": "Si2–O5", "group": "OH(Si), which leaves", "length_ang": 2.472, "bond_order": 0.14, "charge": -0.92, "hydrogen_bonds_accepted": 0}, {"atoms": "Si2–C1", "group": "CH₃", "length_ang": 1.828, "bond_order": 0.84, "charge": -0.94, "angle_from_the_leaving_atom": 81}, {"atoms": "Si2–F3", "group": "F", "length_ang": 1.609, "bond_order": 0.64, "charge": -0.57, "hydrogen_bonds_accepted": 0, "angle_from_the_leaving_atom": 79}, {"atoms": "Si2–F4", "group": "F", "length_ang": 1.608, "bond_order": 0.64, "charge": -0.57, "hydrogen_bonds_accepted": 0, "angle_from_the_leaving_atom": 77}, {"atoms": "Si2–F7", "group": "F", "length_ang": 1.629, "bond_order": 0.61, "charge": -0.6, "hydrogen_bonds_accepted": 0, "angle_from_the_leaving_atom": 173}]}, {"point": "the products' complex", "molecules": "SiCH₃F₄⁻ + SiH₄O + 3 H₂O", "free_energy_at_25_C_kJ_per_mol": {"ωB97M-V": 18.0, "PBE0-D3(BJ)": 23.2, "r²SCAN-D4": 13.6, "LC-ωPBE-D3(BJ)": 29.1, "CCSD(T)": 22.7, "ωB97M-V in C-PCM": 18.7}, "energy_without_thermal_terms_by_ωB97M-V_kJ_per_mol": -63.7, "centre": "Si2", "centre's_charge": 1.95, "centre's_neighbours": [{"atoms": "Si2–O5", "group": "OH(Si), which leaves", "length_ang": 4.543, "bond_order": 0, "charge": -0.91, "hydrogen_bonds_accepted": 1}, {"atoms": "Si2–C1", "group": "CH₃", "length_ang": 1.861, "bond_order": 0.78, "charge": -0.94}, {"atoms": "Si2–F3", "group": "F", "length_ang": 1.707, "bond_order": 0.51, "charge": -0.66, "hydrogen_bonds_accepted": 0}, {"atoms": "Si2–F4", "group": "F", "length_ang": 1.744, "bond_order": 0.47, "charge": -0.63, "hydrogen_bonds_accepted": 1}, {"atoms": "Si2–F7", "group": "F", "length_ang": 1.661, "bond_order": 0.57, "charge": -0.59, "hydrogen_bonds_accepted": 1}, {"atoms": "Si2–F8", "group": "F", "length_ang": 1.648, "bond_order": 0.6, "charge": -0.6, "hydrogen_bonds_accepted": 0}]}], "barrier": {"at_25_C_kJ_per_mol": {"ωB97M-V": 58.9, "PBE0-D3(BJ)": 63.9, "r²SCAN-D4": 52.5, "LC-ωPBE-D3(BJ)": 70.1, "CCSD(T)": 66.0, "ωB97M-V in C-PCM": 61.7}, "range_over_the_methods_kJ_per_mol": 17.6, "that_range_as_percent_of_ωB97M-V's_barrier": 30, "by_ωB97M-V_it_runs": "from the separate reactants to saddle 3", "its_parts_by_ωB97M-V_kJ_per_mol": {"energy_in_a_vacuum": -56.5, "the_continuum": 39.5, "zero_point_energy": 13.4, "thermal_enthalpy": -5.0, "minus_T_times_entropy": 67.4}, "the_same_rise_by_the_structures'_B3LYP-D4_kJ_per_mol": 74.9}, "rates": [{"celsius": 25, "barrier_by_ωB97M-V_kJ_per_mol": 58.9, "log10_of_the_rate_per_second_with_1_mol_per_L_of_etchant": {"ωB97M-V": 2.5, "PBE0-D3(BJ)": 1.6, "r²SCAN-D4": 3.6, "LC-ωPBE-D3(BJ)": 0.5, "CCSD(T)": 1.2, "ωB97M-V in C-PCM": 2.0}, "log10_of_the_dilute_rate_constant_from_the_separate_reactants_by_ωB97M-V_L_per_mol_s": 2.5}, {"celsius": 80, "barrier_by_ωB97M-V_kJ_per_mol": 70.7, "log10_of_the_rate_per_second_with_1_mol_per_L_of_etchant": {"ωB97M-V": 2.4, "PBE0-D3(BJ)": 1.7, "r²SCAN-D4": 3.3, "LC-ωPBE-D3(BJ)": 0.7, "CCSD(T)": 1.3, "ωB97M-V in C-PCM": 2.0}}], "another_path": {"mechanism": "associative: the centre takes a new group, and the bond breaks afterwards", "points": ["the reactants' complex", "saddle 1", "intermediate 1", {"point": "saddle 4", "what": "Between the two ends of its descents, Si2–O5 breaks and H18 moves from F8 to O5.", "unstable_mode_per_cm": "25i", "that_mode_mostly_changes": ["Si2–O5"], "free_energy_at_25_C_kJ_per_mol": {"ωB97M-V": 60.1, "PBE0-D3(BJ)": 64.9, "r²SCAN-D4": 53.7, "LC-ωPBE-D3(BJ)": 71.3, "CCSD(T)": 67.0, "ωB97M-V in C-PCM": 62.8}, "energy_without_thermal_terms_by_ωB97M-V_kJ_per_mol": -16.7, "centre": "Si2", "centre's_charge": 1.98, "centre's_neighbours": [{"atoms": "Si2–O5", "group": "OH(Si), which leaves", "length_ang": 2.487, "bond_order": 0.14, "charge": -0.92, "hydrogen_bonds_accepted": 0}, {"atoms": "Si2–C1", "group": "CH₃", "length_ang": 1.828, "bond_order": 0.84, "charge": -0.94, "angle_from_the_leaving_atom": 81}, {"atoms": "Si2–F3", "group": "F", "length_ang": 1.608, "bond_order": 0.64, "charge": -0.57, "hydrogen_bonds_accepted": 0, "angle_from_the_leaving_atom": 79}, {"atoms": "Si2–F4", "group": "F", "length_ang": 1.607, "bond_order": 0.64, "charge": -0.57, "hydrogen_bonds_accepted": 0, "angle_from_the_leaving_atom": 76}, {"atoms": "Si2–F7", "group": "F", "length_ang": 1.628, "bond_order": 0.61, "charge": -0.6, "hydrogen_bonds_accepted": 0, "angle_from_the_leaving_atom": 173}], "other_changing_bonds": [{"atoms": "O5–H18", "length_ang": 1.028, "bond_order": 0.64}, {"atoms": "F8–H18", "length_ang": 1.443, "bond_order": 0.19}]}, "the products' complex"], "barrier_at_25_C_kJ_per_mol": {"ωB97M-V": 60.1, "PBE0-D3(BJ)": 64.9, "r²SCAN-D4": 53.7, "LC-ωPBE-D3(BJ)": 71.3, "CCSD(T)": 67.0, "ωB97M-V in C-PCM": 62.8}}, "net_reaction": {"about": "That bond's reaction with the neutral reagent, between separate molecules in the continuum with no explicit water, each at 1 mol/L but for water, which is pure. Against eight measured equilibria, ωB97M-V's net reactions are 28 kJ/mol (109%) too favourable for the four in which HF replaces a borate's OH, and 6 (47%) off on average for the rest. Against the NBS tables (Wagman et al., J. Phys. Chem. Ref. Data 11, Suppl. 2, 1982), ωB97M-V in SMD hydrates a lone HF 14 kJ/mol (43%) too weakly, and a water 4 kJ/mol (16%) too strongly, which by itself makes the side with HF too high.", "smiles": "C[Si](F)(F)O[SiH3] + F >> C[Si](F)(F)F + O[SiH3]", "free_energy_at_25_C_kJ_per_mol": {"ωB97M-V": -22.4, "PBE0-D3(BJ)": -21.0, "r²SCAN-D4": -25.9, "LC-ωPBE-D3(BJ)": -18.9, "CCSD(T)": -21.4, "ωB97M-V in C-PCM": -18.6}, "energy_without_thermal_terms_by_ωB97M-V_kJ_per_mol": -18.8}, "other_saddles_or_held_points": {"about": "These are the structures' own B3LYP-D4 energies, with no thermal terms, above the reactants' complex. None is on the paths above.", "list": [{"between": ["the products' complex", "an adduct"], "is_a_saddle": true, "energy_kJ_per_mol": 8.8, "changing_bonds_ang": ["Si–O 2.33"]}, {"between": ["intermediate 1", "an adduct"], "is_a_saddle": true, "energy_kJ_per_mol": 33.8, "changing_bonds_ang": ["Si–F 2.17", "F–H 1.18", "O–H 1.18"]}, {"between": ["the products' complex", "an adduct"], "is_a_saddle": true, "energy_kJ_per_mol": 35.2, "changing_bonds_ang": ["Si–O 2.32", "F–H 1.33", "O–H 1.07"]}, {"between": ["intermediate 1", "an adduct"], "is_a_saddle": true, "energy_kJ_per_mol": 37.5, "changing_bonds_ang": ["Si–O 2.02", "O–H 1.22", "F–H 1.42", "O–H 1.04", "O–H 1.20"]}, {"between": ["the products' complex", "an adduct"], "is_a_saddle": true, "energy_kJ_per_mol": 43.1, "changing_bonds_ang": ["Si–O 1.85", "O–H 1.59", "O–H 1.18", "O–H 1.24"]}, {"between": ["the products' complex", "an adduct"], "is_a_saddle": true, "energy_kJ_per_mol": 45.9, "changing_bonds_ang": ["Si–O 1.88", "O–H 1.23", "F–H 1.34", "F–H 1.52", "O–H 1.07", "O–H 1.19"]}]}, "starts_in_the_search": 8992, "doubts": ["Some of these results are doubtful; see the notes after them."], "series": ["Si–OSiH₃, with F or CH₃ on the centre, in which what changes is the number of CH₃ groups on the centre", "Si(CH₃)F₂–OSiH₃ with each etchant"], "structures_ang": {"the separate cluster": ["C -0.012 0.998 1.955", "Si -0.721 0.014 0.593", "F -1.211 -1.431 1.115", "F -2.076 0.685 0.035", "O 0.274 -0.210 -0.646", "Si 0.730 -0.794 -2.125", "H 0.265 2.000 1.593", "H 0.892 0.505 2.346", "H -0.739 1.106 2.775", "H -0.249 -0.353 -3.145", "H 2.070 -0.247 -2.428", "H 0.777 -2.272 -2.069"], "the reactants' complex": ["C 0.028 -2.316 0.598", "Si 1.233 -1.028 1.069", "F 0.510 0.300 1.621", "F 2.068 -1.527 2.359", "O 2.336 -0.619 -0.023", "Si 2.829 -0.247 -1.556", "F -0.100 0.382 -1.488", "F -2.238 -0.411 -1.404", "O -2.919 -0.131 1.167", "O -2.076 2.538 1.530", "O 0.029 2.767 -0.331", "H -0.651 -2.525 1.440", "H 0.560 -3.245 0.339", "H -0.568 -1.996 -0.267", "H 2.148 -1.106 -2.548", "H 4.285 -0.525 -1.596", "H 2.607 1.186 -1.837", "H -1.180 -0.025 -1.454", "H -2.359 -0.744 1.665", "H -2.683 -0.287 0.221", "H -2.365 1.604 1.428", "H -1.347 2.642 0.880", "H -0.155 3.419 -1.023", "H 0.004 1.892 -0.791"], "saddle 1": ["C -1.351 2.573 -0.868", "Si 0.141 1.524 -0.618", "F 0.605 0.568 -1.839", "F 1.380 2.602 -0.763", "O 0.531 0.928 0.856", "Si -0.209 0.038 2.047", "F -1.398 -0.131 -0.473", "F -3.752 -0.015 -0.301", "O 2.332 -2.461 -0.460", "O -0.300 -2.416 -1.223", "O 3.282 -0.094 0.637", "H -1.066 3.626 -1.012", "H -2.016 2.504 0.006", "H -1.918 2.235 -1.748", "H -1.594 0.501 2.283", "H -0.173 -1.409 1.749", "H 0.593 0.288 3.269", "H -2.752 -0.050 -0.373", "H 1.372 -2.442 -0.708", "H 2.404 -3.169 0.198", "H -0.734 -1.574 -0.936", "H -0.793 -3.118 -0.772", "H 2.476 0.426 0.803", "H 2.941 -0.932 0.247"], "intermediate 1": ["C -0.586 2.544 -0.941", "Si -0.415 0.769 -1.477", "F -1.533 0.059 -2.458", "F -1.430 0.241 -0.119", "O 0.809 -0.221 -0.880", "Si 2.188 -0.782 -1.617", "F 0.379 -2.789 2.271", "F 0.530 1.117 -2.879", "O 1.024 -0.517 1.856", "O -1.117 1.052 2.461", "O -1.790 -2.448 0.472", "H -0.193 2.657 0.083", "H -1.651 2.827 -0.905", "H -0.056 3.246 -1.599", "H 3.147 0.312 -1.895", "H 1.872 -1.510 -2.867", "H 2.802 -1.722 -0.648", "H 0.936 -0.396 0.878", "H 0.309 0.060 2.230", "H 0.673 -1.808 2.108", "H -1.404 0.847 1.546", "H -1.771 0.621 3.033", "H -1.071 -2.654 1.098", "H -1.652 -1.505 0.251"], "saddle 2": ["C -0.527 1.678 0.629", "Si -0.964 0.283 1.770", "F -1.784 -1.021 1.195", "F -0.383 0.224 3.312", "O 0.600 -0.651 1.315", "Si 1.971 -0.855 2.246", "F -2.412 0.932 2.359", "F 0.742 -1.411 -0.901", "O -1.343 0.937 -3.209", "O 1.390 0.691 -2.498", "O -1.852 -1.438 -1.742", "H -1.280 2.478 0.627", "H -0.412 1.295 -0.397", "H 0.446 2.104 0.921", "H 2.988 -1.452 1.348", "H 2.456 0.451 2.748", "H 1.716 -1.771 3.380", "H 0.667 -1.042 0.184", "H -0.376 0.942 -3.039", "H -1.646 0.142 -2.719", "H 1.961 0.376 -3.215", "H 1.235 -0.098 -1.931", "H -2.287 -1.280 -0.889", "H -0.904 -1.513 -1.496"], "intermediate 2": ["C -1.175 1.354 0.263", "Si -0.981 0.193 1.693", "F -1.121 -1.428 1.469", "F -0.446 0.722 3.157", "O 0.858 -0.047 1.303", "Si 2.170 0.542 2.157", "F -2.573 0.263 2.252", "F 1.345 -1.102 -0.741", "O -1.602 -0.598 -3.216", "O 0.925 0.624 -2.775", "O -0.900 -2.522 -1.262", "H -0.470 2.194 0.367", "H -2.196 1.752 0.178", "H -0.919 0.834 -0.672", "H 2.033 2.001 2.364", "H 2.307 -0.148 3.459", "H 3.359 0.264 1.318", "H 1.095 -0.573 0.296", "H -0.766 -0.089 -3.142", "H -1.484 -1.307 -2.547", "H 0.816 1.502 -2.379", "H 1.128 0.032 -2.013", "H -1.369 -2.389 -0.423", "H -0.036 -2.076 -1.105"], "saddle 3": ["C -1.052 1.479 0.309", "Si -1.168 0.296 1.699", "F -1.107 -1.284 1.400", "F -0.426 0.622 3.088", "O 1.226 0.007 1.153", "Si 2.421 -0.126 2.283", "F -2.708 0.388 2.221", "F 1.575 -0.914 -1.113", "O -1.874 -0.099 -2.905", "O 0.846 0.839 -2.982", "O -0.706 -2.122 -1.464", "H -2.057 1.832 0.032", "H -0.577 1.015 -0.565", "H -0.440 2.342 0.611", "H 2.576 1.164 2.997", "H 2.104 -1.183 3.277", "H 3.700 -0.472 1.611", "H 1.384 -0.375 0.211", "H -2.347 0.470 -2.279", "H -1.535 -0.850 -2.355", "H -0.109 0.626 -3.045", "H 1.170 0.215 -2.287", "H -1.086 -2.168 -0.573", "H 0.188 -1.701 -1.324"], "the products' complex": ["C -1.488 0.033 1.226", "Si -1.489 -1.771 0.768", "F -2.906 -1.701 -0.182", "F -0.026 -2.061 1.670", "O 0.841 1.386 -1.523", "Si -0.658 1.724 -2.136", "F -0.679 -2.331 -0.569", "F -2.214 -2.906 1.716", "O 1.822 1.946 0.997", "O 2.370 -0.780 1.256", "O 1.738 -1.101 -1.407", "H -2.342 0.586 0.814", "H -1.493 0.136 2.323", "H -0.557 0.501 0.871", "H -1.225 2.838 -1.340", "H -0.563 2.148 -3.557", "H -1.540 0.535 -2.051", "H 1.414 1.846 0.104", "H 1.175 0.438 -1.551", "H 1.092 2.222 1.573", "H 2.179 0.187 1.271", "H 1.526 -1.208 1.507", "H 2.093 -1.034 -0.484", "H 0.931 -1.635 -1.295"], "saddle 4": ["C -1.058 1.458 0.337", "Si -1.207 0.246 1.699", "F -1.155 -1.325 1.363", "F -0.470 0.528 3.099", "O 1.203 -0.058 1.164", "Si 2.422 -0.052 2.274", "F -2.750 0.344 2.208", "F 1.584 -0.955 -1.106", "O -1.842 -0.070 -2.922", "O 0.889 0.833 -2.955", "O -0.712 -2.124 -1.493", "H -0.581 1.006 -0.541", "H -0.437 2.306 0.664", "H -2.055 1.832 0.058", "H 2.502 1.280 2.922", "H 2.193 -1.075 3.326", "H 3.711 -0.344 1.597", "H 1.377 -0.430 0.222", "H -2.315 0.497 -2.294", "H -1.517 -0.832 -2.378", "H -0.067 0.632 -3.030", "H 1.200 0.194 -2.267", "H -1.102 -2.170 -0.606", "H 0.187 -1.719 -1.341"]}, "notes_on_the_results": {"doubts": ["For saddle 2: the surface is so flat that the vibrations don't confirm it as a saddle.", "For saddle 3: the surface is so flat that the vibrations don't confirm it as a saddle.", "For saddle 4: the surface is so flat that the vibrations don't confirm it as a saddle."]}, "run_times": ["search by a learned potential (OrbMol-v2) plus a model of solvation (24 atoms): 612 s on 32 vCPUs (Intel Xeon).", "convergence of saddles, with the descents to their ends, by B3LYP-D4 in C-PCM water, in PySCF, 12 runs (24 atoms): 82 to 866 s each on 8 vCPUs (AMD EPYC, Intel Xeon).", "relaxation of the lowest candidates by B3LYP-D4 in C-PCM water, in PySCF, 4 runs (24 atoms): 297 to 445 s each on 8 vCPUs (AMD EPYC).", "vibrations by B3LYP-D4 in C-PCM water, in PySCF, 8 runs (24 atoms): 432 to 851 s each on 16 vCPUs (AMD EPYC, Intel Xeon).", "def2-TZVPD single points in PySCF, in four functionals in SMD water, and in ωB97M-V also in C-PCM and a vacuum, 17 runs (2 to 24 atoms): 11 to 1,252 s each on 4 vCPUs (AMD EPYC, Intel Xeon).", "search by a learned potential (OrbMol-v2) plus a model of solvation, 2 runs (12 atoms): 91 to 333 s each on 16 vCPUs (AMD EPYC).", "relaxation of the lowest candidates by B3LYP-D4 in C-PCM water, in PySCF, 5 runs (2 to 12 atoms): 12 to 420 s each on 4 vCPUs (AMD EPYC).", "vibrations by B3LYP-D4 in C-PCM water, in PySCF, 5 runs (2 to 12 atoms): 7 to 296 s each on 4 vCPUs (AMD EPYC).", "search by a learned potential (OrbMol-v2) plus a model of solvation, 3 runs (2 to 8 atoms): 11 to 21 s each on 4 vCPUs (AMD EPYC)."]}